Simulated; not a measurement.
{"formula": "Ba2Pd2Al", "space_group": "R-3m", "property": "Bader charges", "method": {"name": "r²SCAN+rVV10, with Bader's analysis of the density", "program": "our DFT code", "known_error": "In our tests on over 100 crystals, our DFT code's and VASP's mean charges of an element differed by 0.01 e in the median, and by about 0.3 e at most, in perchlorates, where our DFT code's match a calculation with all the electrons."}, "notes": ["A Bader charge is not an oxidation state: in a salt it's usually smaller, and in an alloy it also counts how the atoms share the space.", "Our own script averages the atoms' charges, and gives any maximum of the density on a bond between two like atoms of a non-metal or metalloid to those atoms.", "Electrons between the atoms, as in an electride, count as an atom's unless the density has a maximum there."], "caution": "The crystal's structure or ground state is in some doubt; see the notes after the results.", "structure": {"cell": {"a": 4.378, "c": 28.792}, "sites": [["Ba", "6c", 0, 0, 0.4268], ["Pd", "6c", 0, 0, 0.3124], ["Al", "3a", 0, 0, 0]], "relaxed_in": "r²SCAN+rVV10", "starting_structure": "a calculated one from the Alexandria database"}, "values": {"mean_charges_e": {"Ba": 0.78, "Pd": -1.47, "Al": 1.39}, "mean_basin_volumes_Å3": {"Ba": 46.3, "Pd": 27.5, "Al": 11.9}}, "ground_state": {"method": "r²SCAN+rVV10", "program": "our DFT code", "energy_above_hull_meV_per_atom": 11, "magnetic_order": "ferromagnetic", "kind_of_order_is_decided_in_this_method": false}, "notes_on_the_results": {"notes": ["The remaining notes are on the crystal's structure and ground state.", "The crystal's strongest bonds, judged by their lengths, formed layers before its relaxation, and now form a three-dimensional network.", "The magnetic order is undecided, since no order with opposed spins was tried. DFT often gives a metal weak moments that the real one lacks, so this one's may not be real."]}, "run_times": {"this_property": ["Our DFT code, r²SCAN+rVV10 single point with Bader charges, 2 runs (5 atoms, 722 k-points, spin-polarised): 23 to 29 s each on 16 vCPUs (AMD EPYC)."]}}